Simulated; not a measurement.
{"formula": "TiVMo3", "space_group": "Cmcm", "property": "relaxed structure and formation energy", "method": {"name": "r²SCAN", "program": "dft", "known_error": "On alloys and other crystals with few anions or none in our tests, it missed measured formation enthalpies by 0.05 eV per atom and volumes by 1.5% on average. Its competing phases and elements may have used any of our builds. Put on one zero, their energies agreed within 0.13 meV per atom in nine of ten, but about one magnetic run in fifty ended in another state."}, "notes": ["A learned potential took the relaxation's first steps, and DFT finished it. No distortion of lower symmetry was looked for, except any that an order of spins or orbitals brings, so the crystal may be unstable against one.", "The hull is built from a list of measured and predicted phases of these elements, in the same method. Most of those were relaxed by a learned potential and then loosely by DFT, which in a few left the potential's cell as it was.", "In our tests the cohesive energies of 22 transition metals missed by 0.4 eV per atom on average, and a compound carries its elements' errors in proportion.", "The states at the Fermi level are averaged over about 0.1 eV.", "A label such as Mo1 counts that element's sites, in the structure's order.", "The formation energy is relative to ω-Ti (lower in r²SCAN than its usual form), bcc V and bcc Mo.", "Our list of phases has no other structure of this formula, so none was compared."], "values": {"formation_energy_eV_per_atom": -0.106, "energy_above_hull_meV_per_atom": 35, "cohesive_energy_eV_per_atom": 5.36, "band_gap_eV": 0.0, "states_at_fermi_level_per_eV_per_atom": 0.9, "unenhanced_sommerfeld_coefficient_mJ_per_K2_per_mol_of_atoms": 2.12, "density_g_per_cm3": 8.5, "volume_Å3_per_atom": 15.11, "magnetic_order": "none", "dimensions_of_bonding": 3, "is_polar": false, "nearest_neighbours_Å": {"V–Mo": 2.62, "Mo–Mo": 2.66, "Ti–Mo": 2.69}, "neighbours": {"Ti": "11 Mo (6 at 2.69 to 2.73 and 5 at 3.12 to 3.17 Å), 2 Ti at 2.76 Å and 1 V at 3.02 Å", "V": "9 Mo (8 at 2.62 to 2.71 and 1 at 3.10 Å), 1 Ti at 3.02 Å and 4 V at 3.12 Å", "Mo1": "7 Mo (6 at 2.66 to 2.78 and 1 at 3.22 Å), 6 Ti (2 at 2.73 and 4 at 3.12 Å) and 1 V at 3.10 Å", "Mo2": "4 V (2 at 2.62 and 2 at 2.71 Å), 2 Ti at 2.69 Å and 8 Mo at 2.72 to 3.22 Å", "Mo3": "7 Mo (2 at 2.66, 1 at 3.03 and 4 at 3.12 Å), 4 V (2 at 2.68 and 2 at 2.69 Å) and 3 Ti (2 at 2.71 and 1 at 3.17 Å)"}, "lowest_mixture_of_other_formulas": [{"formula": "TiMo2", "space_group": "I4/mmm", "share_of_atoms": 0.6, "formation_energy_eV_per_atom": -0.147, "structure_is_from": "OQMD"}, {"formula": "VMo", "space_group": "Pm-3m", "share_of_atoms": 0.4, "formation_energy_eV_per_atom": -0.13, "structure_is_from": "OQMD"}], "energy_above_that_mixture_meV_per_atom": 35}, "structure": {"cell": {"a": 4.359, "b": 15.532, "c": 4.461}, "sites": [["Ti", "4c", 0, 0.0524, 0.25], ["V", "4c", 0, 0.247, 0.25], ["Mo", "4c", 0, 0.4465, 0.25], ["Mo", "4c", 0, 0.6536, 0.25], ["Mo", "4c", 0, 0.8485, 0.25]], "relaxed_in": "r²SCAN", "before_relaxation": {"source": "a calculated one from the Alexandria database", "space_group": "Cmcm", "cell": {"a": 4.376, "b": 15.676, "c": 4.464}, "sites": [["Ti", "4c", 0, 0.0522, 0.25], ["V", "4c", 0, 0.2471, 0.25], ["Mo", "4c", 0, 0.4469, 0.25], ["Mo", "4c", 0, 0.6537, 0.25], ["Mo", "4c", 0, 0.8485, 0.25]]}}, "notes_on_the_results": {"notes": ["No lower state came from starting with parallel or opposed spins."]}, "run_times": {"relaxation_and_ground_state": ["The learned potential PET-OMat, first guess at the structure, which DFT may not use (10 atoms): 10 s on 4 vCPUs (AMD EPYC).", "r²SCAN single point, 17 runs (10 atoms): from 9 s (240 k-points, light settings) to 35 s (216 k-points, spin-polarised, light settings) on 4 vCPUs (AMD EPYC), summing to 6.1 min.", "r²SCAN single point, 4 runs (20 atoms, spin-polarised, light settings): from 18 s (108 k-points) to 24 s (120 k-points) on 16 vCPUs (AMD EPYC), summing to 83 s.", "r²SCAN relaxation, 2 runs (10 atoms, 6 steps): 11 s (280 k-points) and 22 s (576 k-points) on 16 vCPUs (AMD EPYC).", "r²SCAN single point with band energies (10 atoms, 336 k-points, bands at 262 k-points): 15 s on 16 vCPUs (AMD EPYC).", "Together these used 60 vCPU-minutes."]}}